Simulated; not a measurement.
{"property": "core-level binding energies and their shifts (XPS)", "surface": "bare Ir(111)", "species": "Si2H6 (disilane), after a reaction on the surface. It is split into H2Si2 (bonded to the surface's Ir) and 4 × H (bonded to the surface's Ir). Within the adsorbate 4 Si–H bonds opened.", "structure_from": "r²SCAN+rVV10 in our DFT code relaxed it, after a search with a learned potential. That search was for the whole adsorbate and met this product on the way, so other products may lie lower, and the barrier to it wasn't calculated. In that functional it lies at -6.15 eV from the clean slab and the free adsorbate.", "series": ["Core levels of the products of the adsorption of Si2H6 on the close-packed faces of bare metals, changing the metal"], "slab": "The slab was cut from the bulk crystal, with 4 atomic layers. The lowest 2 are held at the bulk's places. Here its cell has 64 Ir, 2 Si and 6 H in all, on 1.02 nm², which makes 0.98 of the added species per nm².", "definition": "A binding energy is the energy that takes one electron out of that atom's core shell, with the other electrons relaxed and the nuclei held, as in the main line of an X-ray photoelectron spectrum (XPS). It counts from the Fermi level. For a shift from a gas, the clean face's work function is added. A shift is this line less the other, so that a positive one is a higher binding energy. Its initial-state part is the change in the depth of the shell's Kohn–Sham level without a hole, and its final-state part is the rest, which is negative where the hole is better screened. Satellites, multiplets and vibrations are left out.", "method": "Plane-wave PAW DFT in VASP 6.6.1, in r²SCAN, RPBE and PBEsol, all on that one structure, with a cutoff of 450 eV, real-space projectors, Gaussian smearing of 0.15 eV, a shifted 3×3 mesh, and the Coulomb kernel cut off across the vacuum. The PAW files are Ir, Si_GW and H. Each energy is the difference of two self-consistent total energies, with and without the hole (ΔSCF). The hole is spherical and has no spin, and the rest of the core is frozen. The runs have no spin. The electron goes to the Fermi level. Our own classical correction, for a charge and its mirror image with the calculated dipole, takes out the repulsion of the hole's periodic images. Charges are Bader's, from critic2, and count the hole's own. They're only a rough guide to a shift, since a hole makes its atom's basin swell, and the border between two atoms of one element moves easily. So a species' gain of Bader electrons overstates what the hole draws from the slab, most of all where its atom is bonded to the surface. A bond here is a distance within about 0.4 Å of the sum of two covalent radii. For H that is 0.3 Å, so a line's fragment may be named without an H that bridges to the surface.", "scale": "The calculation gives only differences, so each functional is made to match one measured line of each element, which no shift depends on: Si 2p3/2 at 107.1 eV in SiH4 gas (our estimate from the 107.3 eV that Ozaki et al., 2016 give for Si 2p, which we take for the doublet's centre); Ir 4f7/2 at 60.8 eV from the Fermi level in iridium (as given by the X-Ray Data Booklet).", "known_errors": "Our lab check was on faces of metals, clean and with atoms or small molecules. r²SCAN missed 19 measured shifts of the substrate's own top atoms by 0.07 eV on average, or 20% of their mean size (RPBE by 0.06 eV and PBEsol by 0.06 eV), and by 0.1 at most, and had the right sign in 15 of the 15 of 0.2 eV or more. It missed 34 binding energies by 0.20 eV on average, or 0.05% (RPBE by 0.26 eV and PBEsol by 0.27 eV), and by 0.7 at most. In a change of those from one species or surface to another it missed by 0.29 eV, or 23% of the changes' mean size. That met our own marks. It had no case like this one, with such a species on this sort of substrate, so these values' errors may be larger. On the molecules by which we chose the PAW files, r²SCAN's shifts differed on average from those of all-electron PySCF, whose whole core relaxes, by 0.18 eV for Si (7%; 6 molecules; 0.11 eV in the final-state part alone). No all-electron calculation has tested the frozen core of Ir. In tests on Al, Cu or Ru, a line moved by 0.02 eV on average and 0.07 at most with the holes twice as far apart, at the same coverage (6 holes, in PBEsol); by 0.01 eV on average and 0.02 at most with a finer k-mesh (6 holes, in PBEsol); by 0.04 eV on average and 0.14 at most with a cutoff of 600 eV and exact projectors (6 holes, in r²SCAN). At the top of a tall species the holes' distance moved one by 0.11 eV. No thicker slab of a metal was tested. No shift of a surface species from a free molecule was checked against measurements, and such a one also has the error of the face's vacuum level. The lines are for this coverage, and include the field of the species in the other cells. In three PBEsol tests outside metals, a quarter of the coverage moved a line by 0.14 to 0.37 eV, or 14 to 27% of the species' change to the vacuum level. A line also depends on its structure: bonds 0.02 Å shorter moved one molecule's Hf 4f by 0.22 eV.", "substrate": {"about": "Its own lines are of a hole in a supercell of 64 atoms of the bulk crystal, at the slab's calculated lattice. The scales' crystals have lattices of their own, so even a pure metal's line can differ a little from the one that sets its scale.", "binding_energy_eV": {"Ir 4f7/2": {"r²SCAN": 60.81, "RPBE": 60.81, "PBEsol": 60.81}}, "clean_face's_work_function_eV": {"r²SCAN": 5.56, "RPBE": 5.35, "PBEsol": 5.64}, "work_function_with_the_species_in_r²SCAN_eV": 4.61}, "lines": [{"line": "Si 2p3/2", "atom": "Si1", "which_is": "Si in SiH, bonded to H, and to 3 Ir of the surface", "atoms_like_it_with_itself": 2, "bond_lengths_ang": {"H": [1.48], "surface Ir": [2.26, 2.34, 2.34]}, "height_over_the_clean_face's_outermost_heavy_atom_ang": 1.8, "binding_energy_eV": {"r²SCAN": 99.81, "RPBE": 99.84, "PBEsol": 99.91}, "shifts": [{"from": "free Si2H6's Si bonded to 3 H and Si", "eV": {"r²SCAN": -1.21, "RPBE": -1.38, "PBEsol": -1.07}, "initial-state_part_in_r²SCAN_eV": 2.06, "final-state_part_in_r²SCAN_eV": -3.27}], "in_r²SCAN": {"bader_charge_without_and_with_the_hole_e": [1.94, 0.55], "species'_gain_of_bader_electrons_with_the_hole": 2.04, "range_of_the_like_atoms'_initial-state_shifts_from_this_one_eV": [0.0, 0.15], "correction_for_the_hole's_images_already_included_eV": 0.0}}, {"line": "Ir 4f7/2", "atom": "Ir2", "which_is": "surface Ir bonded to H and 9 Ir, and to Si of the species", "atoms_like_it_with_itself": 4, "bond_lengths_ang": {"H": [1.6], "Ir": "2.64 to 2.90", "species Si": [2.32]}, "height_over_the_clean_face's_outermost_heavy_atom_ang": 0.2, "binding_energy_eV": {"r²SCAN": 60.76, "RPBE": 60.73, "PBEsol": 60.7}, "shifts": [{"from": "the substrate's own line", "eV": {"r²SCAN": -0.05, "RPBE": -0.08, "PBEsol": -0.11}, "initial-state_part_in_r²SCAN_eV": -0.33, "final-state_part_in_r²SCAN_eV": 0.28}], "in_r²SCAN": {"bader_charge_without_and_with_the_hole_e": [-0.41, -0.52], "range_of_the_like_atoms'_initial-state_shifts_from_this_one_eV": [-0.08, 0.09], "correction_for_the_hole's_images_already_included_eV": 0.0}}, {"line": "Ir 4f7/2", "atom": "Ir3", "which_is": "surface Ir bonded to H and 9 Ir", "atoms_like_it_with_itself": 2, "bond_lengths_ang": {"H": [1.95], "Ir": "2.62 to 2.76"}, "height_over_the_clean_face's_outermost_heavy_atom_ang": 0.0, "binding_energy_eV": {"r²SCAN": 60.34, "RPBE": 60.35, "PBEsol": 60.36}, "shifts": [{"from": "the substrate's own line", "eV": {"r²SCAN": -0.47, "RPBE": -0.46, "PBEsol": -0.45}, "initial-state_part_in_r²SCAN_eV": -0.49, "final-state_part_in_r²SCAN_eV": 0.02}], "in_r²SCAN": {"bader_charge_without_and_with_the_hole_e": [-0.02, -0.17], "correction_for_the_hole's_images_already_included_eV": 0.0}}, {"line": "Ir 4f7/2", "atom": "Ir4", "which_is": "surface Ir bonded to 9 Ir, and to 2 Si of the species", "atoms_like_it_with_itself": 1, "bond_lengths_ang": {"Ir": "2.69 to 2.89", "species Si": [2.32, 2.34]}, "height_over_the_clean_face's_outermost_heavy_atom_ang": 0.1, "binding_energy_eV": {"r²SCAN": 60.67, "RPBE": 60.65, "PBEsol": 60.63}, "shifts": [{"from": "the substrate's own line", "eV": {"r²SCAN": -0.13, "RPBE": -0.16, "PBEsol": -0.18}, "initial-state_part_in_r²SCAN_eV": -0.36, "final-state_part_in_r²SCAN_eV": 0.23}], "in_r²SCAN": {"bader_charge_without_and_with_the_hole_e": [-0.81, -0.86], "correction_for_the_hole's_images_already_included_eV": 0.0}}], "agreement_of_the_functionals": {"shifts_whose_sign_they_agree_on": 3, "shifts_whose_sign_they_disagree_on": 0, "other_shifts_within_0.1_eV_of_zero_in_one_or_more": 1, "their_mean_span": "0.11 eV, or 23% of the shifts' mean size"}, "clean_face's_top_atoms'_binding_energies_in_r²SCAN_eV": ["Ir bonded to 9 Ir, 0.0 Å deep: 60.34", "Ir bonded to 12 Ir, 2.2 Å deep: 60.96"], "structure": {"about": "In Å, with z along the outward normal. The atoms with lines are numbered, and the rest of the species and the slab's nearest atoms follow.", "cell_ang": [[10.844, 0.0, 0.0], [-5.422, 9.391, 0.0], [0.0, 0.0, 20.0]], "atoms": ["Si1 0.00 0.00 0.00", "Ir2 2.92 1.62 -1.60", "Ir3 2.82 6.33 -1.78", "Ir4 0.03 1.68 -1.63", "Si 1.47 2.49 0.00", "H 1.55 2.54 1.47", "H 0.04 -0.05 1.48", "H 3.37 1.37 -0.08", "H 2.81 7.95 -0.69", "H 1.94 -1.03 -0.07", "H 1.43 4.70 -0.13", "Ir -1.31 -0.73 -1.69", "Ir 1.44 4.11 -1.62", "Ir 1.52 -0.79 -1.59", "Ir 5.55 1.66 -1.79", "Ir 2.79 4.77 -3.94", "Ir 4.16 7.13 -3.95", "Ir 4.20 -0.72 -1.79", "Ir 1.45 7.12 -3.96", "Ir -1.31 4.01 -1.79", "Ir -2.66 1.68 -1.79", "Ir 4.20 4.01 -1.79", "Ir 5.53 6.30 -1.79", "Ir -1.24 2.41 -3.94", "Ir 0.06 6.37 -1.79", "Ir 4.13 2.42 -3.95", "Ir 1.41 8.70 -1.77", "Ir 2.78 0.09 -3.92", "Ir 1.44 2.42 -3.93", "Ir 0.09 0.08 -3.93"]}, "run_times": ["the ground state of a slab in VASP, in PBEsol and then RPBE and then r²SCAN (72 atoms): 1,405 s on 16 vCPUs (Intel Xeon).", "a core hole of a slab in VASP, in PBEsol and then RPBE and then r²SCAN, 4 runs (72 atoms): 1,599 to 2,573 s each on 16 vCPUs (AMD EPYC)."]}